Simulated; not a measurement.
{"series": "dissociative adsorption, as the face changes (reaction: B₂H₆(g) → BH₃* + BH₃(g); crystal: Si; cover of the other sites: H; site's atoms: Si and Ge)", "what_changes": "the face", "about": "These values are gathered from the members' own records, and the series may have further members that aren't given here. A pair of members is compared in the methods that have both. The methods disagree on it if two put it in opposite orders, each by more than any stated margin, and it's otherwise too close to tell if one is within that margin. Signs are counted likewise. A percentage is null where the mean size is within the margin. Agreement between methods doesn't show that they're right.", "quantities": [{"quantity": "the adsorption energy, in eV", "methods_and_checks": [{"for": ["(001)-2×1 with rebonded SB steps, at two neighbouring rebonded atoms at a step's foot (bare Si and bare Ge)", "(001)-2×1, at the two atoms of one dimer (bare Si and bare Ge)"], "about": "Plane-wave PAW DFT on slabs in the DFT code, with no zero-point terms. A learned potential proposed the structures, r²SCAN+rVV10 converged them, and any other method is a single point on those. This sort of step missed our check against measurements. Against 3 measured activation energies of hydrides' and HCl's sticking on Si(001) and Ge(001), with zero-point terms added and the lowest of our mechanisms for each, r²SCAN+rVV10 was off by 0.33 eV on average (98% of their mean size), and too low in each. On the same structures the error was 0.26 eV (77%) in HSE06-D3(BJ), 0.21 eV (62%) in rev-vdW-DF2, 0.19 eV (57%) in RPBE. An apparent activation energy of sticking is only a rough measure of the saddle's energy from the gas. RPBE has no dispersion term, so can put a state that dispersion binds, as it does a large adsorbed molecule, far too high. The methods' agreement is therefore also counted without it."}, {"for": ["(110), at two bonded surface atoms (bare Si and bare Ge)"], "about": "Plane-wave PAW DFT on slabs in the DFT code, with no zero-point terms. A learned potential proposed the structures, r²SCAN+rVV10 converged them, and any other method is a single point on those. This sort of step missed our check against measurements. Against 3 measured activation energies of hydrides' and HCl's sticking on Si(001) and Ge(001), with zero-point terms added and the lowest of our mechanisms for each, r²SCAN+rVV10 was off by 0.33 eV on average (98% of their mean size), and too low in each. On the same structures the error was 0.26 eV (77%) in HSE06-D3(BJ), 0.21 eV (62%) in rev-vdW-DF2, 0.19 eV (57%) in RPBE. An apparent activation energy of sticking is only a rough measure of the saddle's energy from the gas. RPBE has no dispersion term, so can put a state that dispersion binds, as it does a large adsorbed molecule, far too high. The methods' agreement is therefore also counted without it. A value “on a cluster” is a hybrid's on the slab, corrected to the named method on a cluster that is cut from it, and so isn't independent of that hybrid's."}], "members": [{"member": "(001)-2×1 with rebonded SB steps, at two neighbouring rebonded atoms at a step's foot (bare Si and bare Ge)", "note": "Its own record lists a doubt.", "r²SCAN+rVV10": -0.28, "HSE06-D3(BJ)": -0.38, "rev-vdW-DF2": -0.5, "RPBE": -0.02}, {"member": "(001)-2×1, at the two atoms of one dimer (bare Si and bare Ge)", "note": "Its own record lists a doubt. Its largest rise ends at a product far above its lowest.", "r²SCAN+rVV10": -0.35, "HSE06-D3(BJ)": -0.42, "rev-vdW-DF2": -0.34, "RPBE": 0.15, "ωB97M-V": -0.43}, {"member": "(110), at two bonded surface atoms (bare Si and bare Ge)", "r²SCAN+rVV10": -0.35, "CCSD(T) on a cluster": -0.29, "HSE06-D3(BJ)": -0.41, "rev-vdW-DF2": -0.31, "RPBE": 0.21, "ωB97M-V on a cluster": -0.36}], "agreement": {"margin": 0.03, "all methods but RPBE and CCSD(T) on a cluster and ωB97M-V on a cluster": {"on_each_member's_sign": {"agree": 3, "disagree": 0}, "on_each_pair's_order": {"agree": 0, "disagree": 2, "too_close_to_tell": 1}}, "all methods": {"on_each_member's_sign": {"agree": 0, "disagree": 2, "too_close_to_tell": 1}, "on_each_pair's_order": {"agree": 0, "disagree": 2, "too_close_to_tell": 1}}, "HSE06-D3(BJ) against r²SCAN+rVV10": {"on_each_member's_sign": {"agree": 3, "disagree": 0}, "on_each_pair's_order": {"agree": 1, "disagree": 0, "too_close_to_tell": 2}, "mean_difference": -0.0767, "mean_absolute_difference_as_percent_of_the_mean_size": 23.5, "mean_absolute_difference_in_changes_between_members_as_percent_of_their_mean_size": 57.1}, "rev-vdW-DF2 against r²SCAN+rVV10": {"on_each_member's_sign": {"agree": 3, "disagree": 0}, "on_each_pair's_order": {"agree": 0, "disagree": 2, "too_close_to_tell": 1}, "mean_difference": -0.0567, "mean_absolute_difference_as_percent_of_the_mean_size": 27.6, "mean_absolute_difference_in_changes_between_members_as_percent_of_their_mean_size": 371.4}, "RPBE against r²SCAN+rVV10": {"on_each_member's_sign": {"agree": 0, "disagree": 2, "too_close_to_tell": 1}, "on_each_pair's_order": {"agree": 0, "disagree": 2, "too_close_to_tell": 1}, "mean_difference": 0.44, "mean_absolute_difference_as_percent_of_the_mean_size": 134.7, "mean_absolute_difference_in_changes_between_members_as_percent_of_their_mean_size": 428.6}}}, {"quantity": "the reaction energy, in eV", "methods_and_checks": [{"for": ["(001)-2×1 with rebonded SB steps, at two neighbouring rebonded atoms at a step's foot (bare Si and bare Ge)", "(001)-2×1, at the two atoms of one dimer (bare Si and bare Ge)"], "about": "Plane-wave PAW DFT on slabs in the DFT code, with no zero-point terms. A learned potential proposed the structures, r²SCAN+rVV10 converged them, and any other method is a single point on those. This sort of step missed our check against measurements. Against 3 measured activation energies of hydrides' and HCl's sticking on Si(001) and Ge(001), with zero-point terms added and the lowest of our mechanisms for each, r²SCAN+rVV10 was off by 0.33 eV on average (98% of their mean size), and too low in each. On the same structures the error was 0.26 eV (77%) in HSE06-D3(BJ), 0.21 eV (62%) in rev-vdW-DF2, 0.19 eV (57%) in RPBE. An apparent activation energy of sticking is only a rough measure of the saddle's energy from the gas. RPBE has no dispersion term, so can put a state that dispersion binds, as it does a large adsorbed molecule, far too high. The methods' agreement is therefore also counted without it."}, {"for": ["(110), at two bonded surface atoms (bare Si and bare Ge)"], "about": "Plane-wave PAW DFT on slabs in the DFT code, with no zero-point terms. A learned potential proposed the structures, r²SCAN+rVV10 converged them, and any other method is a single point on those. This sort of step missed our check against measurements. Against 3 measured activation energies of hydrides' and HCl's sticking on Si(001) and Ge(001), with zero-point terms added and the lowest of our mechanisms for each, r²SCAN+rVV10 was off by 0.33 eV on average (98% of their mean size), and too low in each. On the same structures the error was 0.26 eV (77%) in HSE06-D3(BJ), 0.21 eV (62%) in rev-vdW-DF2, 0.19 eV (57%) in RPBE. An apparent activation energy of sticking is only a rough measure of the saddle's energy from the gas. RPBE has no dispersion term, so can put a state that dispersion binds, as it does a large adsorbed molecule, far too high. The methods' agreement is therefore also counted without it. A value “on a cluster” is a hybrid's on the slab, corrected to the named method on a cluster that is cut from it, and so isn't independent of that hybrid's."}], "members": [{"member": "(001)-2×1 with rebonded SB steps, at two neighbouring rebonded atoms at a step's foot (bare Si and bare Ge)", "note": "Its own record lists a doubt.", "r²SCAN+rVV10": 0.57, "HSE06-D3(BJ)": 0.56, "rev-vdW-DF2": 0.43, "RPBE": 0.65}, {"member": "(001)-2×1, at the two atoms of one dimer (bare Si and bare Ge)", "note": "Its own record lists a doubt. Its largest rise ends at a product far above its lowest.", "r²SCAN+rVV10": 0.15, "HSE06-D3(BJ)": 0.19, "rev-vdW-DF2": 0.31, "RPBE": 0.52, "ωB97M-V": 0.02}, {"member": "(110), at two bonded surface atoms (bare Si and bare Ge)", "r²SCAN+rVV10": 0.51, "CCSD(T) on a cluster": 0.42, "HSE06-D3(BJ)": 0.56, "rev-vdW-DF2": 0.66, "RPBE": 0.91, "ωB97M-V on a cluster": 0.47}], "agreement": {"margin": 0.03, "all methods but RPBE and CCSD(T) on a cluster and ωB97M-V on a cluster": {"on_each_member's_sign": {"agree": 2, "disagree": 0, "too_close_to_tell": 1}, "on_each_pair's_order": {"agree": 2, "disagree": 1}}, "all methods": {"on_each_member's_sign": {"agree": 2, "disagree": 0, "too_close_to_tell": 1}, "on_each_pair's_order": {"agree": 2, "disagree": 1}}, "HSE06-D3(BJ) against r²SCAN+rVV10": {"on_each_member's_sign": {"agree": 3, "disagree": 0}, "on_each_pair's_order": {"agree": 2, "disagree": 0, "too_close_to_tell": 1}, "mean_difference": 0.0267, "mean_absolute_difference_as_percent_of_the_mean_size": 8.1, "mean_absolute_difference_in_changes_between_members_as_percent_of_their_mean_size": 14.3}, "rev-vdW-DF2 against r²SCAN+rVV10": {"on_each_member's_sign": {"agree": 3, "disagree": 0}, "on_each_pair's_order": {"agree": 2, "disagree": 1}, "mean_difference": 0.0567, "mean_absolute_difference_as_percent_of_the_mean_size": 36.6, "mean_absolute_difference_in_changes_between_members_as_percent_of_their_mean_size": 71.4}, "RPBE against r²SCAN+rVV10": {"on_each_member's_sign": {"agree": 3, "disagree": 0}, "on_each_pair's_order": {"agree": 2, "disagree": 1}, "mean_difference": 0.283, "mean_absolute_difference_as_percent_of_the_mean_size": 69.1, "mean_absolute_difference_in_changes_between_members_as_percent_of_their_mean_size": 76.2}}}]}